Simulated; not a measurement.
{"series": "The hop of an interstitial Ti in crystals with a gap, at the charge +2", "what_changes": "the host", "about": "These values are gathered from the members' own records, and the series may have further members that aren't given here. A pair of members is compared in the methods that have both. The methods disagree on it if two put it in opposite orders, each by more than any stated margin, and it's otherwise too close to tell if one is within that margin. Signs are counted likewise. A percentage is null where the mean size is within the margin. Agreement between methods doesn't show that they're right.", "quantities": [{"quantity": "the migration volume, in Å³", "methods_and_checks": ["Plane-wave PAW DFT, from supercells' stresses, with each method on its own lattice. This kind missed its check against measurements. The main methods missed five measured migration volumes, all small, by 93% of their mean size on average. Only one was in a host with a gap, germanium, where r²SCAN has the right sign but over twice the size. No saddle's anisotropy was checked. A migration volume can depend on the supercell's size, mostly in oxides and Ge. In r²SCAN a larger supercell changed 13 of 77 migration volumes by over 10% and 0.5 Å³, with a median of 19% among those. Ten of them were among the 32 in oxides, and two among the five in Ge."], "members": [{"member": "4H-SiC", "r²SCAN": 3.2, "HSE06": 3.2, "PBEsol": 3.3}, {"member": "In0.5Ga0.5As ordered in (001) planes", "r²SCAN": 12.2, "PBEsol": 12.8}, {"member": "bixbyite Sc2O3"}, {"member": "bixbyite Y2O3"}, {"member": "fluorite-type CaF2", "note": "The atom that moves most is Ca.", "r²SCAN": 11.5, "HSE06": 14.3, "PBEsol": 11.9}, {"member": "monoclinic HfO2", "note": "By the search, a change of spin on the way could lower the barrier."}, {"member": "monoclinic ZrO2", "note": "By the search, a change of spin on the way could lower the barrier."}, {"member": "orthorhombic Si2N2O"}, {"member": "polar Hf0.5Zr0.5O2 with its cations ordered", "note": "By the search, a change of spin on the way could lower the barrier."}, {"member": "polar orthorhombic HfO2", "note": "By the search, a change of spin on the way could lower the barrier."}, {"member": "quartz-type GeO2"}, {"member": "rutile GeO2", "note": "In its lowest form the added Ti has taken a site of Ge, and the lattice nearby has made room for the Ge that it ousted."}, {"member": "wurtzite BeO", "note": "The atom that moves most is Be. In its lowest form the added Ti has taken a site of Be, and the atom between the sites is the Be that it ousted."}, {"member": "wurtzite GaN", "note": "By the search, a change of spin on the way could lower the barrier.", "r²SCAN": 6.7, "PBEsol": 6.9}, {"member": "zinc-blende BN", "note": "The atom that moves most is B. In its lowest form the added Ti has taken a site of B, and the atom between the sites is the B that it ousted.", "HSE06": 0.0}, {"member": "zinc-blende CdTe", "HSE06": 1.7, "PBEsol": 3.4}, {"member": "zinc-blende GaAs", "r²SCAN": 10.6, "HSE06": 10.3, "PBEsol": 11.7}, {"member": "zinc-blende InP", "r²SCAN": 4.1}, {"member": "zinc-blende ZnS", "note": "The atom that moves most is Zn.", "r²SCAN": 8.7, "HSE06": 10.1, "PBEsol": 8.3}, {"member": "zircon-type HfSiO4"}, {"member": "β-Si3N4", "r²SCAN": 0.1, "HSE06": 0.1, "PBEsol": 0.0}]}]}